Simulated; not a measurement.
{"formula": "FeP3O11", "space_group": "C2/c", "property": "lattice thermal conductivity", "of": {"temperature_K": 600}, "method": {"name": "the phonons' Boltzmann equation with three-phonon, four-phonon and isotope scattering but none by spins, and wave-like tunnelling between branches, on forces from r²SCAN+U", "program": "The DFT code, phono3py 4.13 and FourPhonon 1.3, with our own scripts for the force constants", "known_error": "In our test of r²SCAN near 300 K on 7 crystals with such strongly damped phonons, it was typically a factor of 1.4 from the measured value, and mostly too low. None of those was a metal or a magnet, or held hydrogen."}, "notes": ["The crystal is taken as perfectly ordered, and any mixing of its elements on one kind of site, as in a solid solution, would usually lower the conductivity, and greatly if their masses differ widely.", "The conductivity is a mean over directions, for the perfect lattice as it is at 0 K, whether or not that survives to this temperature.", "The force constants were fitted to the forces in 70 randomly displaced supercells, with Born charges found by perturbation theory with PBEsol+U, on the crystal as relaxed in that, with a U of 3.5 eV on Fe.", "The forces are those of the antiferromagnetic state that was calculated, at 0 K. Heat that the spins carry is left out, and so is their scattering of phonons. That scattering would lower the lattice's part, above all where the spins are disordered. In our test at 300 K, MnF₂, MnO and MnTe, and NiO and Fe₂O₃ with a U, came out at 0.7 to 1.4 times their measured conductivities, but Cr₂O₃ at 3.4 times.", "The strongest bonds set the cubic forces' share, which says little of a loosely held atom.", "The carriers' medians are weighted by the heat that each mode carries, and that of the free path needn't be the product of the other two. These medians follow whichever modes still carry the heat, so more scattering can raise them.", "The carriers' speed along a direction is only its part that way, and the figures that name no direction are of the mean.", "Branches are counted from the lowest at each wavevector.", "The phonons' mesh has 210 wavevectors, and a listed mode's share of the heat is that of all its equivalent wavevectors together. The modes nearest Γ also stand for the longer waves that the mesh misses, so their shares, and those of the lowest frequencies, depend on the mesh. The four-phonon rates are sampled at random, so the lifetime and share of a mode that is scattered mostly that way can be far off.", "Tunnelling between branches is in the conductivity, and is left out of the shares of the heat and of the medians.", "An element's sites are numbered in the order in which the structure lists them.", "The heat capacity and the diffusivity too are the vibrations' alone.", "Wavevectors q are in the reciprocal axes of the conventional cell.", "The remaining notes are on the crystal's structure and ground state.", "In our tests on oxides, the gap in r²SCAN with a U missed measured ones by 0.5 eV on average, and was about as often too wide as too narrow.", "r²SCAN+U can choose the wrong magnetic order, or give one to a crystal that really has none."], "caution": "Some of these results are doubtful; see the notes after them.", "structure": {"cell": {"a": 12.138, "b": 7.691, "c": 9.077, "beta": 108.86}, "sites": [["Fe", "4c", 0.25, 0.25, 0], ["P", "4e", 0, 0.6806, 0.25], ["P", "8f", 0.1651, 0.4097, 0.2941], ["O", "4e", 0, 0.1815, 0.25], ["O", "8f", 0.0775, 0.4506, 0.686], ["O", "8f", 0.0781, 0.2224, 0.8858], ["O", "8f", 0.083, 0.29, 0.3632], ["O", "8f", 0.2179, 0.3085, 0.1955], ["O", "8f", 0.241, 0.5023, 0.9379]], "relaxed_in": "r²SCAN+U (U = 2.5 eV on Fe)", "starting_structure": "a calculated one from the Alexandria database"}, "values": {"conductivity_W_per_m_K": 1.5, "conductivity_by_axis_W_per_m_K": {"a": 2.0, "b": 0.89, "c": 1.5}, "principal_conductivities_W_per_m_K": [0.89, 1.5, 2.1], "isotopically_pure_conductivity_W_per_m_K": 1.5, "conductivity_in_100_nm_grains_W_per_m_K": 1.4, "conductivity_by_axis_within_one_100_nm_grain_W_per_m_K": {"a": 1.8, "b": 0.83, "c": 1.4}, "frequency_below_which_heat_is_carried_in_100_nm_grains_cm-1": {"50%": 56, "90%": 244}, "percent_of_heat_by_the_lowest_three_branches_in_100_nm_grains": 57, "lattice_thermal_diffusivity_mm2_per_s": 0.57, "isochoric_heat_capacity_MJ_per_m3_K": 2.63, "heat_carriers": {"median_free_path_nm": 5.7, "median_speed_km_per_s": 2.5, "median_lifetime_ps": 2.4, "percent_of_heat_capacity_that_carries_half_the_heat": 0.83}, "heat_carriers_along_the_best_direction": {"median_speed_km_per_s": 2.4, "median_lifetime_ps": 3.4, "percent_of_heat_capacity_that_carries_half_the_heat": 0.35}, "heat_carriers_along_the_worst_direction": {"median_speed_km_per_s": 1.4, "median_lifetime_ps": 2.0, "percent_of_heat_capacity_that_carries_half_the_heat": 0.66}, "frequency_below_which_heat_is_carried_cm-1": {"50%": 54, "90%": 217}, "percent_of_heat_by_frequency_cm-1": {"0 to 50": 47, "50 to 100": 25, "100 to 150": 12, "150 to 200": 5, "200 to 250": 3, "250 to 300": 2, "300 to 350": 2, "350 to 400": 0, "over 400": 5}, "percent_of_heat_by_branch": {"1": 21, "2": 26, "3": 15, "4": 5, "5": 3, "6": 2, "7 to 90": 29}, "modes_that_carry_the_most_heat": [{"branch": 1, "at": "q = (0, 1/7, 1/5)", "equivalent_wavevectors": 4, "frequency_cm-1": 25, "speed_km_per_s": 2.6, "lifetime_ps": 18, "percent_of_heat": 3.5}, {"branch": 2, "at": "q = (1/3, 1/7, −1/5)", "equivalent_wavevectors": 4, "frequency_cm-1": 36, "speed_km_per_s": 3.5, "lifetime_ps": 7.3, "percent_of_heat": 3.0}, {"branch": 3, "at": "q = (1/3, 0, 0)", "equivalent_wavevectors": 2, "frequency_cm-1": 54, "speed_km_per_s": 4.8, "lifetime_ps": 5.9, "percent_of_heat": 2.9}, {"branch": 3, "at": "q = (0, 0, 1/5)", "equivalent_wavevectors": 2, "frequency_cm-1": 34, "speed_km_per_s": 4.7, "lifetime_ps": 6.3, "percent_of_heat": 2.6}, {"branch": 1, "at": "q = (1/3, 1/7, 0)", "equivalent_wavevectors": 4, "frequency_cm-1": 30, "speed_km_per_s": 2.6, "lifetime_ps": 11, "percent_of_heat": 2.5}, {"branch": 2, "at": "q = (1/3, 0, 0)", "equivalent_wavevectors": 2, "frequency_cm-1": 31, "speed_km_per_s": 3.0, "lifetime_ps": 12, "percent_of_heat": 2.4}, {"branch": 3, "at": "q = (1/3, 0, −1/5)", "equivalent_wavevectors": 2, "frequency_cm-1": 42, "speed_km_per_s": 4.0, "lifetime_ps": 6.5, "percent_of_heat": 2.2}, {"branch": 1, "at": "q = (1/3, 0, 0)", "equivalent_wavevectors": 2, "frequency_cm-1": 30, "speed_km_per_s": 3.1, "lifetime_ps": 11, "percent_of_heat": 2.2}], "heat_capacity_weighted_anharmonic_linewidth_percent_of_frequency": 4.6, "that_linewidth_without_four_phonon_scattering_percent": 2.7, "cubic_forces_at_classical_thermal_displacements_percent_of_harmonic": 19, "four_phonon_percent_of_heat_carrying_phonons_scattering": 32, "tunnelling_percent_of_conductivity": 34}, "ground_state": {"method": "r²SCAN+U", "program": "dft", "energy_above_hull_meV_per_atom": 129, "magnetic_order": "antiferromagnetic"}, "notes_on_the_results": {"notes": ["The direction of the lowest principal value lies along b.", "The conductivity would be 42% higher without four-phonon scattering, and unchanged in the relaxation-time approximation.", "Our own correction for the longest sound waves, which phono3py's mesh samples poorly, gives 10% of the conductivity.", "The grains' walls are taken to scatter every phonon. The conductivity in grains includes 0.50 W/(m K) of tunnelling, which was calculated again with the walls' scattering added to the modes' widths. The values by axis within one grain include tunnelling.", "Tunnelling isn't calculated again for the mean values without four-phonon scattering and with one isotope of each element, but is held at 0.50 W/(m K).", "By the fitted force constants, the lowest optical mode at Γ is 42 cm⁻¹, with 79% of its kinetic energy on O (24% on O3 and 24% on O5) and 21% on P (14% on P1); and the lowest mode of the waves that double the cell, at q = (1/2, 1/2, 1/2), is 33 cm⁻¹, with 62% of its kinetic energy on O (13% on O5 and 12% on O4), 22% on Fe and 17% on P (11% on P2). Under 40 cm⁻¹ the fit can be off by tens of cm⁻¹, and can hide a weak instability. A mode can be low because its atoms are heavy, so these shares needn't show which atom is held most loosely. But a separate calculation by frozen waves gave 31 cm⁻¹ for the lowest optical mode at Γ. So at least one of the two calculations is off there, and the conductivity may be too.", "At 600 K its phonons are strongly damped. Heat then also shifts their frequencies, which is left out, and can change the value by a third or more.", "A separate calculation of its harmonic spectrum, by frozen waves, found no imaginary mode at its own wavevectors."]}, "run_times": {"this_property": ["Drawing of randomly displaced supercells: 2 s on 4 vCPUs (AMD EPYC).", "r²SCAN+U single point, 74 runs (spin-polarised): from 9 s (120 atoms, 2 k-points) to 75 s (150 atoms, 4 k-points) on 16 vCPUs, summing to 36 min.", "PBEsol+U single point, 2 runs (30 atoms, spin-polarised): 7 s (24 k-points) and 40 s (96 k-points) on 16 vCPUs (Intel Xeon).", "PBEsol+U relaxation (30 atoms, 24 k-points, spin-polarised, 9 steps): 21 s on 16 vCPUs (Intel Xeon).", "PBEsol+U single point with band energies, 2 runs (30 atoms, 96 k-points, spin-polarised): 43 s (bands at 104 k-points) and 59 s (bands at 71 k-points) on 16 vCPUs (Intel Xeon).", "PBEsol+U DFPT permittivity and Born charges with their ground state (30 atoms, 45 k-points, further k-points of its own for the field's response, spin-polarised): 2.4 min on 16 vCPUs (Intel Xeon).", "phono3py and FourPhonon, phonon Boltzmann transport with three-phonon scattering and randomly sampled four-phonon processes, after a fit of force constants to given forces (30 atoms, 210 three-phonon q-points): 8.6 min on 16 vCPUs (AMD EPYC).", "Together these used 13 vCPU-hours."]}}